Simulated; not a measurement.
{"step": "BH2F* → BHF* + H*", "face": "Rh(100)", "about": "Part of a network of reactions for the thermal atomic layer deposition of Rh on itself. The slab was cut from the crystal at rev-vdW-DF2's lattice (a = 3.811 Å), and is 7.6 Å thick, with its lowest 60% of atoms held. In rev-vdW-DF2 its surface energy is 14% above that of the lowest face that was tried, (111). In rev-vdW-DF2's tests of this slab with Cl, CO and an adatom, a finer k-mesh than the energies' moved an energy of adsorption by up to 0.01 eV (0.6%), a wider cell (where the site was the same) by 0.007 eV (0.4%), and more held layers by 0.02 eV (1.1%), where the percentages are of those energies' mean size.", "method": "Plane-wave PAW DFT in our DFT code. rev-vdW-DF2 made the structures and vibrations, from starts that learned potentials proposed, and r²SCAN+rVV10, optB88-vdW and RPBE are single points on those structures. optB88-vdW is close kin to rev-vdW-DF2, so their agreement shows little, and RPBE has no dispersion, so it binds large fragments too weakly. A star marks what is adsorbed. Each fragment is alone in its cell on a clean face, where a film that grows is crowded and rough. Energies are electronic, with no zero-point energy unless they say so. The slab is Rh80, with its lowest 48 atoms held, in a cell of 1.16 nm² by 25 Å, with a dipole correction. Its k-mesh is 2×2 shifted for structures and 3×3 for energies, which are extrapolated from a Gaussian smearing of 0.2 eV. Each energy had a search for lower electronic states. rev-vdW-DF2's also tested for a magnet, and the other methods have spin only where it found one. Wavenumbers are with the slab held still, so by the reduced mass the stretch of a bond to one of its atoms is too low, by up to about half where that atom is much the lighter. Reactants and products are each at their lowest found, and apart, from runs that aren't among those timed here. Free molecules and solids were relaxed in rev-vdW-DF2 too, in cells and meshes of their own, and each method has one cutoff for them and the slab. Atoms count as bonded within 1.22 times the sum of their covalent radii plus 0.1 Å, and hollows of different stacking aren't told apart.", "search": "The learned potential PET-MAD began 18 scans and 40 guesses with the bonds half made, and refined the lowest. Another learned potential climbed from 32 copies of the lowest tops. DFT tried 2 of the lowest paths, and a lower one may exist. Moves between sites and conformers are taken to be faster than the step. One calculator jumped between all these structures, which is the likely cause of any warning on its trajectory's energy.", "known_errors": ["Against 15 barriers of small molecules on Ru, Rh, Ir and NiAl, derived from measurements (three are those of functionals that match molecular beams, one of them RPBE), the mean absolute error was 0.41 eV (46% of the mean size) in rev-vdW-DF2, 0.50 (55%) in r²SCAN+rVV10, 0.35 (39%) in optB88-vdW and 0.16 (18%) in RPBE. On average rev-vdW-DF2 put the 7 from the gas 0.56 eV (77%) too low, the 5 splittings on the surface 0.29 eV (31%) too low and the 3 recombinations 0.28 eV (22%) too high. In rev-vdW-DF2, 29 differences between them of over 0.2 eV (0.87 on average) were 58% off, and 86% had the right sign. So rev-vdW-DF2 missed our pass mark (0.2 eV and 25%, with differences under 50% off and 85% right in sign). RPBE met it. Trends between faces are barely tested. No measured case had a halogen, a precursor or a large ligand, or was on Mo or a silicide.", "A random 162 steps were searched again on PET-MAD alone, about three times as hard and from another seed. In rev-vdW-DF2 its top was over 0.1 eV lower (about 14% of a typical barrier) in 24, and that much higher in 11. Only 10 of the lower ones were converged saddles that lead to the products, and those were at most 0.5 eV lower.", "As a test of the program alone, VASP made r²SCAN+rVV10 single points on the same structures for 1099 steps of smaller fragments without spin. Its barriers differed from our DFT code's by a mean 0.004 eV (0.6% of their mean size), and by at most 0.03."], "outcome": "On the lowest proposed path DFT found no saddle, and its start relaxed straight to the products. The top is no stationary point: DFT relaxed it with its reacting coordinates held where PET-MAD's path was highest, and with springs on any other bond within the adsorbate that was about to part. Its distances from the slab were held too, as a first relaxation slid away from that point or was otherwise unsound.", "top_above_the_reactants_eV": {"rev-vdW-DF2": 0.0, "r²SCAN+rVV10": 0.0, "optB88-vdW": 0.0, "RPBE": 0.0, "range": "0.00 eV, of values near zero (0.00 eV without RPBE)"}, "top_above_the_free_molecule_eV": {"rev-vdW-DF2": -0.1, "r²SCAN+rVV10": -0.14, "optB88-vdW": -0.14, "RPBE": 0.04, "range": "0.18 eV, 171% of their mean size (0.04 eV without RPBE)", "signs": "differ, but only by RPBE's"}, "reaction_energy_eV": {"rev-vdW-DF2": -1.42, "r²SCAN+rVV10": -1.68, "optB88-vdW": -1.29, "RPBE": -0.96, "range": "0.72 eV, 54% of their mean size (0.39 eV without RPBE)", "signs": "agree"}, "rates": {"about": "By transition-state theory, at kT/h over the highest in free energy of the top and the two sides, with no tunnelling, diffusion or count of equivalent paths. Where two fragments meet, a constant is per site, and is to be multiplied by both coverages. The adsorbate's atoms vibrate harmonically on a rigid slab, with imaginary modes and those under 50 cm⁻¹ raised to that, which understates the entropy of what is loosely bound.", "°C": [200, 300, 400], "forward": {"rev-vdW-DF2_zero_point_change_to_the_top_eV": 0.0, "rev-vdW-DF2_prefactor_over_the_top_at_300_°C_per_s": "1.4e+12", "log10_rate_constant_per_s": {"rev-vdW-DF2": [12.2, 12.2, 12.2], "r²SCAN+rVV10": [12.2, 12.2, 12.2], "optB88-vdW": [12.2, 12.2, 12.2], "RPBE": [12.1, 12.1, 12.1], "range": [0.1, 0.1, 0.1], "range_without_RPBE": [0.0, 0.0, 0.0]}}, "backward": {"rev-vdW-DF2_zero_point_change_to_the_top_eV": 0.11, "rev-vdW-DF2_prefactor_over_the_top_at_300_°C_per_s": "1.8e+14", "log10_rate_constant_per_s": {"rev-vdW-DF2": [-2.1, 0.8, 2.8], "r²SCAN+rVV10": [-4.8, -1.5, 0.9], "optB88-vdW": [-0.7, 1.9, 3.8], "RPBE": [2.8, 4.8, 6.2], "range": [7.6, 6.3, 5.3], "range_without_RPBE": [4.1, 3.4, 2.9]}}, "from_the_gas": {"about": "Of an ideal gas that is trapped at every collision, and then either leaves or takes this step, on 15 sites a nm².", "collisions_per_site_and_s_at_10_Pa": [14000.0, 13000.0, 12000.0], "log10_chance_per_collision": {"rev-vdW-DF2": [-0.8, -0.8, -0.7], "r²SCAN+rVV10": [-0.4, -0.5, -0.5], "optB88-vdW": [-0.4, -0.5, -0.5], "RPBE": [-2.2, -1.9, -1.7], "range": [1.8, 1.4, 1.2], "range_without_RPBE": [0.4, 0.3, 0.2]}}}, "in_rev-vdW-DF2": {"apart": {"BH2F*": "no bond to the slab", "BHF*": "B to 2 Rh", "H*": "H to 2 Rh"}, "along_the_path": {"top": {"eV_against_the_top_on_the_structures_mesh": 0.0, "parting_B1–H3_Å": 1.2, "bonded": "no bond to the slab"}, "after": {"eV_against_the_top_on_the_structures_mesh": -2.94, "parting_B1–H3_Å": 3.07, "bonded": "B to 4 Rh; H to 2 Rh (×2)"}}, "at_the_top": {"bonds_to_the_slab_Å": "none, and the nearest contact is 3.57 Å", "own_bonds_Å": {"B1–H2": 1.2, "B1–H3": 1.2, "B1–F4": 1.33}, "bader_charge_e": -0.03, "bader_charges_e": {"B1": 2.0, "H2": -0.6, "H3": -0.59, "F4": -0.84}, "work_function_eV": {"clean": 5.37, "with_it": 5.12}, "largest_move_of_a_slab_atom_Å": 0.0, "wavenumbers_cm-1": "92i 31i 10 23 45 53 986 1042 1137 1296 2521 2630", "structure_Å": "B1 0.00 0.00 4.28; H2 0.96 0.51 4.79; H3 -1.08 -0.12 4.80; F4 0.14 -0.48 3.05"}}, "notes": ["Past the top further bonds part, to give BF* + 2 H*, so the path doesn't end at the equation's products, and any backward rate follows only from detailed balance.", "No barrier was sought between the gas and its adsorbed state."], "run_times": ["a search for a fragment's poses with the learned potential PET-MAD (84 atoms): 304 s on 16 vCPUs (AMD EPYC).", "a search for a step's saddles with the learned potential PET-MAD (84 atoms): 1,936 s on 16 vCPUs (AMD EPYC).", "rev-vdW-DF2 search for a saddle and its ends in our DFT code, with the learned potential PET-MAD choosing the steps (84 atoms): 1,333 s on 16 vCPUs (Intel Xeon).", "rev-vdW-DF2 relaxation of a slab in our DFT code (80 atoms): 67 s on 16 vCPUs (Intel Xeon).", "rev-vdW-DF2 single point on a slab in our DFT code, with a search for lower electronic states, 3 runs (80 to 84 atoms): 36 to 1,268 s each on 16 vCPUs (AMD EPYC, Intel Xeon).", "r²SCAN+rVV10 single point on a slab in our DFT code, with a search for lower electronic states, 2 runs (80 to 84 atoms): 157 to 193 s each on 16 vCPUs (AMD EPYC).", "optB88-vdW single point on a slab in our DFT code, with a search for lower electronic states, 2 runs (80 to 84 atoms): 50 to 129 s each on 16 vCPUs (AMD EPYC, Intel Xeon).", "RPBE single point on a slab in our DFT code, with a search for lower electronic states, 2 runs (80 to 84 atoms): 81 to 153 s each on 16 vCPUs (Intel Xeon).", "searches for saddles and their ends with a learned potential, and not DFT (84 atoms): 19 s on one shared H100.", "rev-vdW-DF2 relaxation of a held top in our DFT code, with the learned potential PET-MAD choosing the steps (84 atoms): 88 s on 16 vCPUs (AMD EPYC).", "rev-vdW-DF2 force constants of an adsorbate by finite differences in our DFT code (84 atoms): 856 s on 16 vCPUs (AMD EPYC)."]}